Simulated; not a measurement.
{"material": "ZrCr₂ on 4H-SiC(000-1)", "family": "contacts to silicon carbide", "design": {"semiconductor": "4H-SiC", "face": "(000-1)", "contact": "ZrCr2"}, "name": "ZrCr₂ on 4H-SiC(000-1)", "semiconductor": "4H-SiC", "semiconductor_face": "(000-1)", "contact": "ZrCr2", "contact_structure": "relaxed from COD 1524738", "contact_space_group": "Fd-3m", "spin": "none, so any magnetic order is left out", "terminating_element": null, "segregated_element": null, "method": "Periodic cells of alternating semiconductor and contact, each with two interfaces and its own orientation of the contact, which takes the strain. The learned potential PET-MAD chose each cell's endings and arrangement. Our DFT code then relaxed all but the semiconductor's middle in r²SCAN (PAW, 480 eV). A barrier joins r²SCAN's Fermi level to the bulk's HSE06 band edges through the electrostatic potential in that middle, with spin–orbit coupling in the valence edge. It is the named face's, and the interface energy is the mean of that face's and the opposite one's. The interface energy is against the bulk semiconductor and the strained contact, whose strain energy is the learned potential's, at the chemical potentials given, which are in the middle of any range that is left free, and against the pure element for any added atoms. That with no reservoir has each cell at the potentials that favour it least, of those that the two crystals allow. A relaxation has settled once its forces are under 0.12 eV/Å and the next step promises under 0.03 eV, or once they are under 0.35 eV/Å and two steps have gained under 0.03 eV.", "check_against_measurements": {"summary": "This method failed its comparison with measurements on such contacts. Against 8 published barriers of cleanly laid or reacted contacts on bare 6H-SiC, it was 0.39 eV off (root mean square), and 0.18 eV too high on average. Seven more, on oxygen-covered 3C-SiC, were 0.71 eV too low. Over all 15, the difference between two contacts was 0.51 eV off, which is worse than the 0.41 eV of predicting none, and had the right sign in only 12 of 23 pairs that differ by 0.2 eV or more. Most compounds, and interface energies, are unchecked. The calculated gaps are 0.11 to 0.14 eV under the measured ones in Hara's thesis (Kyoto University). So these values are this method's, and aren't known to be a real contact's.", "properties": {}}, "notes": ["with one cell, the barrier is that of the arrangement found, and another search could give a different one", "on this polar face the barrier is rough, as the potential's slope in the semiconductor's middle is followed in a straight line to the face", "every interface is clean and at 0 K; the search lets the outer 3 to 4 Å of each crystal mix, which for a reactive metal can take up most or all of the contact, as that may be only 11 Å thick", "the search is short and can miss the lowest arrangement, and the barriers have no image lowering or band bending", "the k-mesh is shifted to leave out the zone's centre, so states at a band's very edge aren't sampled; a negative barrier means that the Fermi level lies in the band, and its size is rough", "VASP supplied the band edges' small steps from the k-mesh to the true extrema, and the spin–orbit shift", "the search could add or remove outer atoms, so the element that meets the contact needn't be the one that usually ends this face"], "electron_barrier_eV": 1.8, "hole_barrier_eV": 1.34, "hse06_band_gap_eV": 3.14, "interface_energy_J_per_m2": 0.28, "interface_energy_with_no_reservoir_J_per_m2": 0.51, "values_are": "means over the cells", "cells_without_a_result": 0, "barrier_standard_error_eV": 0.27, "barrier_standard_error_is": "from the 0.27 eV by which such a contact's cells usually scatter", "chemical_potentials_against_the_elements_eV": {"Si": -0.36, "C": -0.36, "Zr": 0.0, "Cr": 0.0}, "cells": [{"contact_face": "(111)", "contact_strains_percent": [6.0, 6.0], "area_angstrom2": 24.6, "formula": "C24Cr12Si26Zr7", "electron_barrier_eV": 1.8, "hole_barrier_eV": 1.34, "interface_energy_J_per_m2": 0.28, "rough_electron_barrier_at_the_opposite_face_eV": 1.3, "k_mesh": [6, 6, 1], "largest_force_eV_per_angstrom": 0.095, "relaxation_settled": true, "thickest_mixed_layer_angstrom": 0.0, "contact_atoms": 19, "contact_atoms_over_3.6_angstrom_from_the_semiconductors": 12, "structure_from_the_learned_potential": {"lattice_angstrom": [[4.614, 2.664, 0.0], [-4.614, 2.664, 0.0], [-1.546, -0.889, 33.681]], "species": ["Cr", "Cr", "Cr", "Zr", "Cr", "Zr", "Si", "Si", "Si", "C", "C", "C", "Si", "Si", "Si", "C", "C", "C", "Si", "Si", "Si", "C", "C", "C", "Si", "Si", "Si", "C", "C", "C", "Si", "Si", "Si", "C", "C", "C", "Si", "Si", "Si", "C", "C", "C", "Si", "Si", "Si", "C", "C", "C", "Si", "Si", "Si", "C", "C", "C", "Si", "Si", "Zr", "Cr", "Cr", "Cr", "Zr", "Cr", "Zr", "Cr", "Cr", "Cr", "Zr", "Cr", "Zr"], "cartesian_positions_angstrom": [[1.532, 3.561, -14.41], [-0.744, 2.238, -14.404], [-0.751, 4.867, -14.403], [-3.071, 3.555, -12.7], [0.004, 3.557, -12.36], [-1.534, 0.892, -12.312], [1.49, 2.647, -10.373], [0.043, 5.297, -10.373], [-1.528, 2.718, -10.374], [-1.537, 0.89, -9.799], [-3.075, 3.554, -9.755], [0.001, 3.554, -9.732], [3.076, 3.555, -7.89], [-3.075, 3.554, -7.858], [0.0, 3.554, -7.849], [-3.072, 1.777, -7.26], [-0.003, 1.775, -7.259], [3.074, 1.783, -7.26], [-0.003, 1.776, -5.351], [1.542, 4.442, -5.351], [-1.538, 4.444, -5.351], [1.538, 0.89, -4.728], [-1.538, 0.888, -4.724], [0.001, 3.553, -4.729], [1.538, 0.888, -2.832], [-1.538, 0.888, -2.832], [0.0, 3.552, -2.832], [-1.538, 2.664, -2.209], [0.0, 0.0, -2.209], [1.538, 2.664, -2.209], [-1.538, 2.664, -0.315], [0.0, 0.0, -0.315], [1.538, 2.664, -0.315], [1.538, 0.888, 0.315], [-1.538, 0.888, 0.315], [0.0, 3.552, 0.315], [1.538, 0.888, 2.203], [-1.538, 0.888, 2.203], [0.0, 3.552, 2.203], [0.0, 1.776, 2.826], [1.538, 4.44, 2.826], [-1.538, 4.44, 2.826], [0.0, 1.776, 4.721], [1.538, 4.438, 4.721], [-1.539, 4.439, 4.721], [1.537, 0.885, 5.354], [-1.536, 0.888, 5.354], [-0.002, 3.552, 5.354], [3.056, 3.539, 7.245], [0.018, 3.538, 7.245], [1.538, 0.907, 7.246], [1.537, 2.661, 7.863], [-0.0, -0.002, 7.857], [-1.538, 2.661, 7.857], [0.002, 0.0, 9.748], [-1.533, 2.664, 9.754], [1.542, 2.666, 10.121], [-3.08, 2.662, 11.575], [-0.756, 1.327, 11.576], [-0.76, 4.003, 11.576], [1.544, 2.664, 13.066], [0.005, 0.0, 13.532], [-1.532, 2.664, 14.0], [0.773, 1.336, 15.472], [0.777, 3.992, 15.474], [3.076, 2.665, 15.474], [-1.534, 2.666, 16.943], [1.542, 2.666, 17.396], [0.005, 0.002, 17.874]]}, "structure_relaxed_in_r2scan": {"lattice_angstrom": [[4.614, 2.664, 0.0], [-4.614, 2.664, 0.0], [-1.54, -0.898, 33.691]], "species": ["Cr", "Cr", "Cr", "Zr", "Cr", "Zr", "Si", "Si", "Si", "C", "C", "C", "Si", "Si", "Si", "C", "C", "C", "Si", "Si", "Si", "C", "C", "C", "Si", "Si", "Si", "C", "C", "C", "Si", "Si", "Si", "C", "C", "C", "Si", "Si", "Si", "C", "C", "C", "Si", "Si", "Si", "C", "C", "C", "Si", "Si", "Si", "C", "C", "C", "Si", "Si", "Zr", "Cr", "Cr", "Cr", "Zr", "Cr", "Zr", "Cr", "Cr", "Cr", "Zr", "Cr", "Zr"], "cartesian_positions_angstrom": [[1.522, 3.554, -14.466], [-0.76, 2.244, -14.465], [-0.754, 4.873, -14.466], [-3.074, 3.554, -12.839], [0.0, 3.553, -12.527], [-1.534, 0.889, -12.364], [1.477, 2.645, -10.404], [0.05, 5.284, -10.402], [-1.522, 2.729, -10.404], [-1.536, 0.889, -9.812], [-3.074, 3.553, -9.741], [0.002, 3.552, -9.709], [3.077, 3.552, -7.906], [-3.075, 3.552, -7.859], [0.001, 3.552, -7.843], [-3.067, 1.774, -7.249], [-0.004, 1.772, -7.25], [3.075, 1.783, -7.25], [-0.002, 1.773, -5.352], [1.543, 4.439, -5.352], [-1.538, 4.444, -5.352], [1.539, 0.888, -4.724], [-1.537, 0.888, -4.719], [0.001, 3.552, -4.726], [1.538, 0.888, -2.832], [-1.538, 0.888, -2.832], [0.0, 3.552, -2.832], [-1.538, 2.664, -2.209], [0.0, 0.0, -2.209], [1.538, 2.664, -2.209], [-1.538, 2.664, -0.315], [0.0, 0.0, -0.315], [1.538, 2.664, -0.315], [1.538, 0.888, 0.315], [-1.538, 0.888, 0.315], [0.0, 3.552, 0.315], [1.538, 0.888, 2.203], [-1.538, 0.888, 2.203], [0.0, 3.552, 2.203], [0.0, 1.776, 2.826], [1.538, 4.44, 2.826], [-1.538, 4.44, 2.826], [0.001, 1.776, 4.724], [1.538, 4.439, 4.724], [-1.538, 4.44, 4.724], [1.538, 0.886, 5.352], [-1.536, 0.889, 5.352], [-0.001, 3.552, 5.352], [3.059, 3.544, 7.248], [0.016, 3.541, 7.248], [1.54, 0.907, 7.248], [1.539, 2.664, 7.868], [0.001, 0.0, 7.849], [-1.537, 2.664, 7.856], [0.001, 0.001, 9.724], [-1.538, 2.664, 9.74], [1.541, 2.665, 10.141], [-3.091, 2.663, 11.552], [-0.756, 1.322, 11.55], [-0.761, 4.01, 11.551], [1.543, 2.665, 13.012], [0.004, 0.0, 13.488], [-1.532, 2.664, 13.94], [0.777, 1.335, 15.417], [0.776, 3.99, 15.422], [3.073, 2.661, 15.414], [-1.537, 2.66, 16.888], [1.538, 2.661, 17.324], [0.0, -0.003, 17.812]]}}], "notes_on_the_results": {"notes": ["the search could add or remove atoms at the chemical potentials given, as if from a reservoir, and the interface energy includes what that gained; had the two crystals been their only source, with pure elements left over, the same cells would give 0.51 J/m², or less if those elements reacted in turn"]}, "run_times": ["structure search with the learned potential PET-MAD, 2 runs (69 to 187 atoms): 340 to 642 s each on 16 vCPUs (Intel Xeon).", "r²SCAN relaxation in our DFT code (69 atoms): 108 s on 16 vCPUs (AMD EPYC).", "r²SCAN single point in our DFT code (69 atoms): 159 s on 16 vCPUs (AMD EPYC)."]}